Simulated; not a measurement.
{"formula": "CaLaFeSbO6", "space_group": "P1", "property": "surface energy and band edges", "of": {"face": "(1 -1 1)", "terminations": ["half a plane of O, with O at 0.45 Å beneath it as cut", "half a plane of O, with FeSb at 0.16 Å beneath it as cut"]}, "method": {"name": "r²SCAN+U (U = 2.5 eV on Fe) on a slab", "program": "dft", "known_error": "Magnets with a gap are untested, and on ten faces of other crystals ionisation energies were on average 0.8 eV too low in r²SCAN and 0.4 eV off in HSE06, and up to 1.7 and 1.1 too low. No slab in those tests had a U."}, "notes": ["Those differ slightly, which adds to the error of any difference between the runs, and can by itself fail a check.", "The slab was started in the crystal's magnetic order, and no other was tried at the face.", "The band edges are the crystal's own, and leave out the face's states in the gap, which either side may hold.", "The moments are sizes, for each element's outermost atoms, however deep those lie. Each is within a sphere whose radius is about 0.4 of its atom's shortest bond, so a change in that bond at the face changes the value by that alone.", "The cut leaves half of one plane on each side, and a face that ends in a whole plane can have very different values.", "The cut breaks 7.1 Ca–O (2.34 to 2.76 Å), 5.7 Fe–O (2.16 to 2.22 Å), 5.7 La–O (2.38 to 2.84 Å) and 2.8 Sb–O (1.98 to 1.99 Å) bonds per nm², for the two new faces together.", "The slab's two sides differ, so its energy and stress are their means, and any pair of numbers is in the order of the terminations.", "The slab is bare and stoichiometric. A learned potential (PET-OMat) chose its cut and starting positions, from which r²SCAN+U relaxed it, with its middle held. A reconstruction may have been missed.", "The values leave out spin–orbit coupling.", "The remaining notes are on the crystal's structure and ground state.", "In our tests on oxides, the gap in r²SCAN with a U missed measured ones by 0.5 eV on average, and was about as often too wide as too narrow.", "r²SCAN+U can choose the wrong magnetic order, or give one to a crystal that really has none."], "caution": "Some of these results are doubtful; see the notes after them.", "structure": {"cell": {"a": 5.555, "b": 5.691, "c": 8.011, "alpha": 90.35, "beta": 90.38, "gamma": 91.66}, "sites": [["Ca", "1a", 0, 0, 0], ["Ca", "1a", 0.4909, 0.3951, 0.4963], ["La", "1a", 0.0164, 0.903, 0.4952], ["La", "1a", 0.5282, 0.4922, 0.9955], ["Fe", "1a", 0.0116, 0.4474, 0.2477], ["Fe", "1a", 0.5119, 0.9473, 0.7467], ["Sb", "1a", 0.0128, 0.4461, 0.7458], ["Sb", "1a", 0.5088, 0.9494, 0.245], ["O", "1a", 0.1054, 0.411, 0.9843], ["O", "1a", 0.208, 0.1707, 0.6902], ["O", "1a", 0.2272, 0.1438, 0.2922], ["O", "1a", 0.305, 0.6474, 0.6974], ["O", "1a", 0.3141, 0.6569, 0.2977], ["O", "1a", 0.4106, 0.9192, 0.0079], ["O", "1a", 0.5991, 0.9827, 0.4839], ["O", "1a", 0.7108, 0.2373, 0.1976], ["O", "1a", 0.7257, 0.2396, 0.7941], ["O", "1a", 0.7947, 0.7578, 0.1978], ["O", "1a", 0.8252, 0.7278, 0.8039], ["O", "1a", 0.908, 0.4774, 0.5096]], "relaxed_in": "r²SCAN+U (U = 2.5 eV on Fe)", "starting_structure": "a calculated one from the Materials Project", "slab": {"atoms": 200, "thickness_A": 18.0, "surface_cell": {"a": 7.84, "b": 17.94, "gamma": 89.8}}}, "values": {"mean_surface_energy_J_per_m2": 1.09, "ionisation_energy_eV": [4.32, 4.52], "electron_affinity_eV": [2.11, 2.3], "filled_surface_states_above_valence_top_eV": 0.2, "empty_surface_states_below_conduction_bottom_eV": 1.12, "mean_tensile_surface_stress_averaged_over_directions_N_per_m": 0.4, "outer_atoms_move_out_from_slab_middle_A": [{"O": -0.16}, {"O": -0.23}], "moment_within_spheres_of_topmost_atoms_μB": [{"Fe": 3.75}, {"Fe": {"least": 3.19, "greatest": 3.67}}], "their_moment_within_spheres_in_the_crystal_μB": [{"Fe": 3.43}, {"Fe": 3.42}]}, "ground_state": {"method": "r²SCAN+U", "program": "dft", "energy_above_hull_meV_per_atom": 21, "magnetic_order": "antiferromagnetic"}, "notes_on_the_results": {"notes": ["A calculation of the band edges in HSE06 failed.", "In the slab's middle, the orbitals that have a U started from the crystal's own filling. Near its faces they went on from a thinner slab's, which had started from that too. The free atoms were slightly shaken. Some or all of the outer Fe ions ended in another filling than the crystal's. The outer ions' other fillings weren't searched, and one may lie lower.", "Another cut of this face gives 1.08 J/m², as the mean of its two sides."]}, "run_times": {"this_property": ["The learned potential PET-OMat, first guess at the structure, which DFT may not use (40 atoms): 16 s on 4 vCPUs (AMD EPYC).", "The learned potential PET-OMat, screening and relaxations of candidate slabs, 5 runs: from 92 s (at most 96 atoms, 1 face) to 6.5 min (at most 96 atoms, 8 faces) on 16 vCPUs, summing to 19 min.", "r²SCAN+U single point, 22 runs (spin-polarised): from 25 s (40 atoms, 3×3×3 k-mesh) to 33 min (200 atoms, 6 k-points, cell with vacuum) on 16 vCPUs, summing to 2.6 h.", "r²SCAN+U single point, 5 runs (spin-polarised, cell with vacuum): from 15 min (120 atoms, 6 k-points) to 3.4 h (200 atoms, 28 k-points) on 32 vCPUs, summing to 6.7 h.", "r²SCAN+U relaxation in a fixed cell, 9 runs (spin-polarised): from 92 s (40 atoms, 30 k-points, 5 steps) to 27 min (120 atoms, 3 k-points, cell with vacuum, 21 steps) on 16 vCPUs, summing to 80 min.", "r²SCAN+U relaxation in a fixed cell, 2 runs (200 atoms, 6 k-points, spin-polarised, cell with vacuum): 16 min (9 steps) and 22 min (11 steps) on 32 vCPUs (AMD EPYC).", "r²SCAN+U single point with band energies (200 atoms, 8 k-points, bands at 17 k-points, spin-polarised, cell with vacuum): 35 min on 32 vCPUs (Intel Xeon).", "r²SCAN+U single point with band energies, 4 runs (spin-polarised): from 20 s (40 atoms, 16 k-points, bands at 1 k-point) to 71 min (200 atoms, 8 k-points, bands at 17 k-points, cell with vacuum) on 16 vCPUs, summing to 88 min.", "HSE06 single point with band energies (40 atoms, 16 k-points, bands at 1 k-point, spin-polarised): 2.9 min on 32 vCPUs (AMD EPYC).", "PBEsol+U single point, 2 runs (40 atoms, 8 k-points, spin-polarised): 16 to 50 s each on 4 vCPUs.", "PBEsol+U search for the lowest filling of the orbitals (40 atoms, 8 k-points, spin-polarised, light settings): 4.3 min on 4 vCPUs (Intel Xeon Platinum 8175M).", "HSE06 single point with band energies (40 atoms, 16 k-points, bands at 1 k-point, spin-polarised): 13 min on 32 vCPUs (AMD EPYC).", "HSE06 single point, with its SCF unconverged, 4 runs (120 atoms, 3 k-points, spin-polarised, cell with vacuum): 46 to 70 min each on 32 vCPUs (Intel Xeon), summing to 3.9 h.", "r²SCAN+U single point, 2 runs (6 k-points, spin-polarised, cell with vacuum): 39 min (120 atoms) and 2.0 h (200 atoms) on 32 vCPUs (Intel Xeon).", "r²SCAN+U relaxation in a fixed cell, with its SCF unconverged (80 atoms, 4 k-points, spin-polarised, cell with vacuum): 11 min on 16 vCPUs (AMD EPYC).", "r²SCAN+U relaxation in a fixed cell (80 atoms, 4 k-points, spin-polarised, cell with vacuum, 6 steps): 72 min on 32 vCPUs (Intel Xeon).", "r²SCAN+U single point, with its SCF unconverged, 5 runs (120 atoms, spin-polarised, cell with vacuum): from 25 min (6 k-points) to 6.8 h (35 k-points) on 32 vCPUs, summing to 12 h.", "r²SCAN+U single point, out of memory, 2 runs (120 atoms, spin-polarised, cell with vacuum): 7 s (6 k-points) and 58 s (35 k-points) on 32 vCPUs.", "HSE06 single point (80 atoms, 4 k-points, spin-polarised, cell with vacuum): 5.2 h on 32 vCPUs (Intel Xeon).", "Together these used 1157 vCPU-hours.", "These runs were for 8 cuts of its faces together."]}}